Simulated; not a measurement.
{"formula": "Pm(SeO3)F", "space_group": "P2_1/m", "property": "relaxed structure and formation energy", "method": {"name": "r²SCAN", "program": "our DFT code", "known_error": "On compounds of trivalent lanthanides with 4f in the core in our tests, it missed measured volumes by 1.5% and five formation enthalpies by 0.1 eV per atom on average. Its competing phases and elements may have used any of our builds. Put on one zero, their energies agreed within 0.13 meV per atom in nine of ten, but about one magnetic run in fifty ended in another state."}, "notes": ["A learned potential took the relaxation's first steps, and DFT finished it. No distortion of lower symmetry was looked for, except any that an order of spins or orbitals brings, so the crystal may be unstable against one.", "The hull is built from a list of measured and predicted phases of these elements, in the same method. Most of those were relaxed by a learned potential and then loosely by DFT, which in a few left the potential's cell as it was.", "The density takes Pm's mass number as 145.", "A label such as O1 counts that element's sites, in the structure's order.", "The formation energy is relative to double hcp Pm, trigonal Se, O₂ molecules and F₂ molecules.", "Pm is calculated as trivalent, with its 4f electrons held in the core, so their moment and levels are left out. Its PAW file is pslibrary's, regenerated with an added f projector that was set by agreement with VASP.", "Holding 4f in the core leaves false steps in formation energy from one lanthanide to the next. In our tests against measurement, and relative to La₂O₃, the sesquioxides in plain r²SCAN are bound too weakly by 0.4 eV for each Pr, 0.25 for Nd and 0.1 for Sm, and too strongly by up to 0.1 for Tb to Er and 0.2 for Tm. Gd's and Lu's, with 4f in the valence, are 0.15 and 0.2 too weak on that scale. The steps are smaller in alloys. The energy above the hull mostly cancels these steps. A frozen 4f shell overstates the lanthanides' contraction. In our r²SCAN tests against measured cells, insulators' volumes were typically 2% too large with Pr or Nd and 1 to 2% too small with Dy to Tm, against 0.5% too large with Y, La or Lu.", "Promethium has no stable isotope, so this crystal is radioactive.", "The gap in r²SCAN is usually too narrow, but the 4f levels that are left out, above all Pr's and Tb's, can really lie inside a wide gap, and make the real one narrower still."], "values": {"formation_energy_eV_per_atom": -2.525, "energy_above_hull_meV_per_atom": 37, "band_gap_eV": 4.53, "gap_is_direct": false, "least_direct_gap_eV": 4.64, "density_g_per_cm3": 4.44, "volume_Å3_per_atom": 18.13, "magnetic_order_without_4f_moments": "none", "dimensions_of_bonding": 3, "is_polar": false, "nearest_neighbours_Å": {"Se–O": 1.67, "Pm–F": 2.27}, "neighbours": {"Pm": "2 F at 2.27 and 2.29 Å and 5 O (1 at 2.35, 2 at 2.38 and 2 at 2.48 Å) [distorted PmF₂O₅ pentagonal bipyramid]", "Se": "3 O (1 at 1.67 and 2 at 1.72 Å) [SeO₃ trigonal pyramid]", "O1": "1 Se at 1.67 Å and 1 Pm at 2.35 Å", "O2": "1 Se at 1.72 Å and 2 Pm at 2.38 and 2.48 Å", "F": "2 Pm at 2.27 and 2.29 Å (176° apart)"}, "lowest_mixture_of_other_formulas": [{"formula": "Pm2(SeO3)3", "space_group": "P-1", "share_of_atoms": 0.778, "formation_energy_eV_per_atom": -2.015, "structure_is_by_analogy": true}, {"formula": "PmF3", "space_group": "Pnma", "share_of_atoms": 0.222, "formation_energy_eV_per_atom": -4.474, "structure_is_by_analogy": true}], "energy_above_that_mixture_meV_per_atom": 37}, "structure": {"cell": {"a": 4.56, "b": 7.218, "c": 6.672, "beta": 97.62}, "sites": [["Pm", "2e", 0.0452, 0.25, 0.138], ["Se", "2e", 0.8145, 0.25, 0.6463], ["O", "2e", 0.0747, 0.25, 0.4926], ["O", "4f", 0.0725, 0.5768, 0.1834], ["F", "2e", 0.5459, 0.25, 0.151]], "relaxed_in": "r²SCAN", "before_relaxation": {"source": "a guess, made by putting other elements into another crystal's structure, and relaxing or resizing it with learned potentials", "space_group": "P2_1/m", "cell": {"a": 4.558, "b": 7.223, "c": 6.704, "beta": 96.64}, "sites": [["Pm", "2e", 0.0378, 0.25, 0.1381], ["Se", "2e", 0.8196, 0.25, 0.6503], ["O", "2e", 0.0792, 0.25, 0.4904], ["O", "4f", 0.0652, 0.5761, 0.1794], ["F", "2e", 0.5399, 0.25, 0.1577]]}}, "notes_on_the_results": {"notes": ["Through its 5 O and 2 F, Pm shares edges with 2 Pm and 1 Se, and corners with 2 Pm and 3 Se. Through its 3 O, Se shares an edge with 1 Pm, and corners with 3 Pm.", "Another structure of this formula, one built by analogy with a form of HoSeO₃F, in space group P2_1/c, lies 30 meV per atom below the crystal. That structure has a formation energy of −2.555 eV per atom and 14.4 Å³ per atom, and is listed with 24 atoms in its primitive cell. On its own mesh of k-points, that structure's gap is 4.9 eV in r²SCAN.", "The relaxed crystal is itself among the listed phases, one built by analogy with a form of YSeO₃F.", "No moments survive from a start with parallel spins.", "The band gap is indirect, from the zone-boundary point k = (0.5, 0, 0) to the zone-boundary point k = (0.5, 0, −0.5). The least direct gap lies at a point near k = (0.47, 0.02, −0.24). Here k is in the reciprocal axes of the conventional cell."]}, "run_times": {"relaxation_and_ground_state": ["The learned potential PET-OMat, first guess at the structure, which DFT may not use (12 atoms): 7 s on 4 vCPUs (Intel Xeon).", "Our DFT code, r²SCAN single point, 2 runs (12 atoms): 15 s (168 k-points) and 17 s (40 k-points, spin-polarised) on 4 vCPUs (Intel Xeon).", "Our DFT code, r²SCAN relaxation (12 atoms, 40 k-points, 6 steps): 18 s on 4 vCPUs (Intel Xeon).", "Our DFT code, r²SCAN single point with band energies (12 atoms, 40 k-points, bands at 103 k-points): 9 s on 16 vCPUs (Intel Xeon).", "Our DFT code, r²SCAN single point with band energies, 2 runs (12 atoms, 40 k-points): 11 s (bands at 17 k-points) and 14 s (bands at 28 k-points) on 4 vCPUs (Intel Xeon).", "Together these used 7.9 vCPU-minutes."]}}